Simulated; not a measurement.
{"formula": "Al2CS", "space_group": "I-42d", "property": "point defect", "of": {"defect": "interstitial H"}, "method": {"name": "r²SCAN supercell at one k-point, searched from several starting structures in PBEsol, corrected for its size, and set against HSE06's band edges", "program": "VASP 6.6.1, with our DFT code for the band edges and the permittivity, and pydefect 0.10.1 for the correction", "known_error": "Hydrogen's levels were 0.07 eV from measured ones on average in eight semiconductors; formation energies were 0.5 eV off for Schottky and Frenkel pairs, nearly all in halides, and a like calculation of neutral oxygen vacancies was 0.8 eV off."}, "notes": ["Charges from +1 to −1 were calculated, in a supercell of 64 atoms whose images lie 10.0 Å apart. There, at one mean-value k-point, away from Γ, VASP relaxed eleven defect structures with PBEsol, and then, with r²SCAN, the best at each charge that the defect held. A relaxation stops, often at its first step in the second functional, once it is predicted to gain under 4 meV more in the first or 8 meV in the second, and that gain is counted. One that runs out of steps may have up to 50 meV left. The size correction (after Kumagai and Oba) uses a static permittivity of 8.9 to 10.4 by axis.", "Aligned by the mean electrostatic potential, HSE06's valence-band top lies 0.47 eV below r²SCAN's, and its conduction-band bottom 0.01 eV below r²SCAN's, whose gap is 2.07 eV with the supercell's settings. Unless it is said below, a deep level stays put while those edges move, so its depth changes by that edge's shift.", "Only its likeliest places were calculated, so a lower one may have been missed. Only the nearest neighbours are listed, so longer bonds may be left out. HSE06 often makes so wide a gap too narrow, by a few tenths of an eV or, in the widest, by over 2 eV, so levels may lie further from one edge or both than is given, and one just inside the true gap may be missed. The edges' error also passes into the formation energies of charged states, and of those with a shallow or localised carrier.", "The remaining notes are on the crystal's structure and ground state.", "The gap in r²SCAN is typically 20 to 30% too narrow, by our tests."], "values": {"host_band_gap_eV": 2.52, "stable_charges": [1, -1], "transition_levels": [{"charges": "+1/-1", "above_valence_band_eV": 2.1, "below_conduction_band_eV": 0.42}], "formation_energy_with_fermi_level_at_valence_band_top_eV": {"+1": -0.34, "-1": 3.86}, "formation_energy_with_fermi_level_in_mid_gap_eV": 0.93, "growth_for_these_energies": {"favours_the_defect": "most", "chemical_potentials_from_elements_at_0_K_eV": {"H": -0.71}, "in_equilibrium_with": ["H₂ gas at 1000 K and 1 bar"]}}, "structure": {"cell": {"a": 5.015, "c": 9.68}, "sites": [["Al", "8d", 0.1762, 0.25, 0.125], ["C", "4a", 0, 0, 0], ["S", "4b", 0, 0, 0.5]], "relaxed_in": "r²SCAN", "starting_structure": "a calculated one from the Open Quantum Materials Database"}, "ground_state": {"method": "r²SCAN", "program": "our DFT code", "energy_above_hull_meV_per_atom": 0, "magnetic_order": "none"}, "notes_on_the_results": {"notes": ["The level (+1/−1) takes more than one electron at once (negative U), and there the charge 0 lies 0.38 eV higher by a hydrogen-like estimate.", "At a charge of +1, it has 1 C at 1.11 Å. At a charge of −1, it has 2 Al at 1.72 Å.", "H₂ is taken as no richer than at 1000 K and 1 bar, and all else is at 0 K. Steam and hydrogen's other gaseous compounds are counted only as solids at 0 K, so in a crystal that hydrogen reduces easily the true formation energy is higher. With the Fermi level less than 0.34 eV above the valence-band top its energy is below zero, so it would form until it had pushed the Fermi level back."]}, "run_times": {"this_property": ["Our DFT code, r²SCAN single point (8 atoms, 75 k-points): 3 s on 4 vCPUs (AMD EPYC 9R45).", "Our DFT code, HSE06 single point with band energies (8 atoms, 75 k-points, bands at 2 k-points): 16 s on 16 vCPUs (Intel Xeon).", "Our DFT code, r²SCAN single point with band energies (8 atoms, 147 k-points, bands at 4 k-points): 3 s on 4 vCPUs (AMD EPYC 9R45).", "Our DFT code, r²SCAN DFPT Γ-point phonons, permittivity and Born charges with their ground state (8 atoms, 128 k-points, further k-points of its own for the field's response): 12 s on 16 vCPUs (Intel Xeon).", "pydefect, finite-size charge corrections, 11 runs: 2 to 3 s each on 4 vCPUs (AMD EPYC), summing to 29 s.", "Its runs, timed or not, include those on the perfect crystal, and any on an element, but not those behind its hull of competing phases."]}}